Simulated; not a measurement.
{"formula": "CaLaNi17", "space_group": "R3m", "property": "electric field gradients and quadrupole couplings", "method": {"name": "r²SCAN", "program": "our DFT code", "known_error": "In our tests on 74 crystals, none a known magnet or with a U, 83 quadrupole couplings lay typically 10% from the measured ones, but small ones can be far off, and in four salts with nearly degenerate d orbitals Fe's Mössbauer splittings were mostly 1.6 to 3 times too large."}, "notes": ["The gradients are for atoms at rest. Vzz is the tensor's principal value of largest size. A coupling is the size of eQVzz/h, for the isotope's tabulated quadrupole moment Q (Stone, IAEA, INDC(NDS)-0833, 2021). A site's number counts its element's sites in the structure's order.", "The gradients are those of the magnetic state, whose order, uneven filling of the orbitals or slight distortion can give a site a gradient or an asymmetry that the structure's symmetry forbids. Where it makes a site's atoms differ, the largest is given. An NQR line leaves out the hyperfine field of that order, which would split it.", "The remaining notes are on the crystal's structure and ground state.", "r²SCAN can give a metal moments that are too large, or that the real one lacks, and can choose the wrong order."], "caution": "Some of these results are doubtful; see the notes after them.", "structure": {"cell": {"a": 8.3, "c": 12.003}, "sites": [["Ca", "3a", 0, 0, -0.0003], ["La", "3a", 0, 0, 0.3152], ["Ni", "3a", 0, 0, 0.562], ["Ni", "3a", 0, 0, 0.7568], ["Ni", "9b", 0.1643, 0.8357, 0.8364], ["Ni", "9b", 0.1677, 0.8323, 0.4933], ["Ni", "9b", 0.1687, 0.8313, 0.1474], ["Ni", "18c", 0.0007, 0.2878, 0.6594]], "relaxed_in": "r²SCAN", "starting_structure": "a calculated one from the Alexandria database"}, "values": {"sites": {"Ca": {"Vzz_1e21_V_per_m2": 1.17, "asymmetry": 0.0, "isotope": "43Ca", "quadrupole_coupling_size_MHz": 1.16, "highest_NQR_line_MHz": 0.248}, "La": {"Vzz_1e21_V_per_m2": 4.25, "asymmetry": 0.0, "Vzz_axis": "along c (towards a neighbouring Ni)", "isotope": "139La", "quadrupole_coupling_size_MHz": 21.2, "highest_NQR_line_MHz": 4.54}, "Ni1": {"Vzz_1e21_V_per_m2": 1.01, "asymmetry": 0.0, "isotope": "61Ni", "quadrupole_coupling_size_MHz": 3.97, "highest_NQR_line_MHz": 1.99}, "Ni2": {"Vzz_1e21_V_per_m2": 0.87, "asymmetry": 0.0, "isotope": "61Ni", "quadrupole_coupling_size_MHz": 3.4, "highest_NQR_line_MHz": 1.7}, "Ni3": {"Vzz_1e21_V_per_m2": 1.66, "asymmetry": 0.81, "isotope": "61Ni", "quadrupole_coupling_size_MHz": 6.49, "highest_NQR_line_MHz": 3.59}, "Ni4": {"Vzz_1e21_V_per_m2": 0.77, "asymmetry": 0.41, "isotope": "61Ni", "quadrupole_coupling_size_MHz": 3.03, "highest_NQR_line_MHz": 1.56}, "Ni5": {"Vzz_1e21_V_per_m2": 2.33, "asymmetry": 0.7, "isotope": "61Ni", "quadrupole_coupling_size_MHz": 9.13, "highest_NQR_line_MHz": 4.93}, "Ni6": {"Vzz_1e21_V_per_m2": -2.53, "asymmetry": 0.45, "isotope": "61Ni", "quadrupole_coupling_size_MHz": 9.91, "highest_NQR_line_MHz": 5.12}}}, "ground_state": {"method": "r²SCAN", "program": "our DFT code", "energy_above_hull_meV_per_atom": 20, "magnetic_order": "ferromagnetic"}, "notes_on_the_results": {"notes": ["The gradient at Ni1, Ni2, Ni3, Ni4, Ni5 and Ni6 is less sure than the known error says. In our repeats of gradients over 0.3 × 10²¹ V/m² that passed our other checks, our DFT code's and VASP's sizes differed by over a quarter at 17 of 48 sites of Ni and 12 of 44 of Ir, against 4% of all others.", "At Ca, Ni1, Ni2, Ni3, Ni4, Ni5 and Ni6, a coarser mesh of k-points may change the gradient by up to a quarter, or by 0.04 × 10²¹ V/m² where it is small.", "Where the asymmetry is near 1, Vzz's sign and axis say little."]}, "run_times": {"this_property": ["Our DFT code, r²SCAN single point with electric field gradients, 2 runs (19 atoms, spin-polarised): 3.9 min (400 k-points) and 8.7 min (864 k-points) on 16 vCPUs (Intel Xeon)."]}}